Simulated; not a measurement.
{"formula": "BaPt3In2", "space_group": "P6/mmm", "property": "electric field gradients and quadrupole couplings", "method": {"name": "r²SCAN", "program": "dft", "known_error": "These runs use's own PAW data, which differ from the ground state's."}, "notes": ["The gradients are for atoms at rest. Vzz is the tensor's principal value of largest size. A coupling is the size of eQVzz/h, for the isotope's tabulated quadrupole moment Q (Stone, IAEA, INDC(NDS)-0833, 2021).", "Spin–orbit coupling is left out, which can move the gradients at and beside Pt and In. In our tests it moved some heavy elements' by next to nothing, and Bi's in Bi₂Se₃ by over half.", "We haven't compared a gradient at Pt with measurement, so the known error doesn't cover it."], "caution": "Some of these results are doubtful; see the notes after them.", "structure": {"cell": {"a": 5.934, "c": 4.273}, "sites": [["Ba", "1a", 0, 0, 0], ["Pt", "3g", 0.5, 0, 0.5], ["In", "2c", "1/3", "2/3", 0]], "relaxed_in": "r²SCAN", "starting_structure": "a calculated one from the Alexandria database"}, "values": {"sites": {"Ba": {"Vzz_1e21_V_per_m2": 3.72, "asymmetry": 0.0, "isotope": "137Ba", "quadrupole_coupling_size_MHz": 21.2, "highest_NQR_line_MHz": 10.6}, "Pt": {"Vzz_1e21_V_per_m2": 9.49, "asymmetry": 0.7, "Vzz_axis": "at right angles to c"}, "In": {"Vzz_1e21_V_per_m2": -13.0, "asymmetry": 0.0, "isotope": "115In", "quadrupole_coupling_size_MHz": 242, "highest_NQR_line_MHz": 40.3}}}, "ground_state": {"method": "r²SCAN", "program": "dft", "energy_above_hull_meV_per_atom": 6, "magnetic_order": "none"}, "notes_on_the_results": {"notes": ["By Löwdin's projections in the DFT code, Pt's d orbitals hold 9.11 electrons, and dxy + dx²−y² − (dxz + dyz)/2 − dz² is −0.14, with z along the axis of Vzz. These counts move charge from anions to cations, so they compare only between sites with like neighbours, and to about 0.03 electron. A positive imbalance makes Vzz more positive, but uneven p orbitals, which aren't counted, often outweigh it.", "The gradient at Pt is what is left of large parts that cancel.", "At Ba and In, a coarser mesh of k-points may change the gradient by up to a quarter, or by 0.04 × 10²¹ V/m² where it is small."]}, "run_times": {"this_property": ["r²SCAN single point with electric field gradients (6 atoms, 3,724 k-points): 27 s on 4 vCPUs (Intel Xeon).", "r²SCAN single point with electric field gradients on a coarser k-mesh as a check (6 atoms, 1,815 k-points): 30 s on 4 vCPUs (Intel Xeon).", "r²SCAN single point (6 atoms, 972 k-points): 19 s on 4 vCPUs (AMD EPYC).", "Together these used 5.1 vCPU-minutes."]}}